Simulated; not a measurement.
{"formula": "Ce2N2H", "space_group": "P-3m1", "property": "orbital make-up of the electronic states", "method": {"name": "r²SCAN, with Löwdin's projections of the states", "program": "our DFT code", "known_error": "In our tests on 61 crystals, our DFT code and VASP agreed within 0.05 eV on a centre and 1 point on a share nine times in ten, but another choice of orbitals often changes a share by 10 to 60% of itself, and typically moves a centre by 0.1 eV, or by 0.3 for an early metal's d and 0.7 for a metal's p."}, "notes": ["Our DFT code projects the states on free atoms' orbitals, made orthogonal by Löwdin's method, and our own script averages over energy, so counts and shares are approximate.", "A shell's centre is the mean energy of the middle 80% of its filled states, over all its element's atoms, and its marks are the means around their 10% and 90% points. Its count includes its share of the bonds, so a formally empty shell has one too.", "What a shell has below the lowest energy that is counted, as in the 2s bands of N, O and F, is left out, so its count can be short.", "Energies are from the Fermi level, and states are counted down to −12 eV. A shell may have gaps between its marks, so its centre is a mean and needn't be a level. Weight in a distant band can pull a mark far out, and the centre too.", "Densities of states are of both spins, and are converged to about 5%, except beside narrow peaks and in dips. Those at the Fermi level are averaged over about 0.1 eV, so beside a steep edge they take in its tail.", "The rest of the states lies in shells that aren't named, such as most elements' outer s, or in no orbital, as between the atoms. Most metals' empty p shells aren't projected on, so their neighbours' counts and shares take in part of that weight.", "The d shell of Ce is wide enough to take in part of the neighbours' states, so its weight in the filled states and at the Fermi level can be too high.", "These states are calculated without spin–orbit coupling, which would split Ce 4f.", "The remaining notes are on the crystal's structure and ground state.", "r²SCAN leaves the 4f electron of trivalent Ce at the Fermi level, which can make an insulator a metal. A partly filled 4f shell has several states in r²SCAN, and a calculation can end in one that is up to 0.1 eV per atom above the lowest.", "r²SCAN can give a metal moments that are too large, or that the real one lacks, and can choose the wrong order."], "caution": "The crystal's structure or ground state is in some doubt; see the notes after the results.", "values": {"filled_shells": {"Ce 5d": {"electrons_per_atom": 1.6, "centre_eV": -3.47, "lower_mark_eV": -4.7, "upper_mark_eV": -2.5}, "Ce 4f": {"electrons_per_atom": 1.0, "centre_eV": -1.32, "lower_mark_eV": -3.3, "upper_mark_eV": -0.1}, "N 2p": {"electrons_per_atom": 3.8, "centre_eV": -3.03, "lower_mark_eV": -4.0, "upper_mark_eV": -2.1}, "H 1s": {"electrons_per_atom": 1.2, "centre_eV": -4.05, "lower_mark_eV": -5.1, "upper_mark_eV": -2.2}}, "states_at_the_fermi_level_per_eV_per_atom": 1.08, "mean_states_per_eV_per_atom_in_ranges_from_the_fermi_level": {"−1.5 to 0 eV": 0.16, "−0.3 to 0 eV": 0.7, "0 to 0.3 eV": 0.81, "0 to 1.5 eV": 3.36}, "shares_at_the_fermi_level_percent": {"Ce 4f": 95, "Ce 5d": 3, "N 2p": 1, "the rest": 1}, "states_at_the_fermi_level_per_eV_per_atom_of_its_element": {"Ce 5d": 0.091, "Ce 4f": 2.58, "N 2p": 0.017, "H 1s": 0.002}}, "structure": {"cell": {"a": 3.986, "c": 5.632}, "sites": [["Ce", "2d", "1/3", "2/3", 0.2602], ["N", "2d", "1/3", "2/3", 0.6699], ["H", "1a", 0, 0, 0]], "relaxed_in": "r²SCAN", "starting_structure": "a calculated one, made by putting other elements into a structure from the Materials Project or the Crystallography Open Database and relaxing it with the learned potential PET-OMat"}, "ground_state": {"method": "r²SCAN", "program": "our DFT code", "energy_above_hull_meV_per_atom": 15, "magnetic_order": "ferromagnetic", "kind_of_order_is_decided_in_this_method": false}, "notes_on_the_results": {"notes": ["Within 1.5 eV of the Fermi level the density of states, per eV and atom and averaged over about 0.1 eV, is highest (6.11) at +0.75 eV. It stays above half of that from +0.53 to +1.38 eV. Unaveraged, it is under 0.002, as in a gap or a very light band, from about −1.34 to −0.34 eV.", "The remaining notes are on the crystal's structure and ground state.", "The magnetic order is undecided, since the lowest states are too close to rank with confidence."]}, "run_times": {"this_property": ["Our DFT code, r²SCAN single point with density of states (5 atoms, 700 k-points, 4,332-point k-mesh for the density of states, spin-polarised): 23 s on 16 vCPUs (Intel Xeon)."]}}